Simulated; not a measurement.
{"formula": "Ca2FeO3Br", "space_group": "P4/nmm", "property": "infrared spectrum", "method": {"name": "r²SCAN+U+rVV10 (U = 2.5 eV on Fe), from the harmonic vibrations at Γ and the Born charges, with those charges from Berry phases, and with the electronic permittivity in HSE06", "program": "dft", "known_error": "In our tests of r²SCAN on 200 measured infrared and Raman lines of 41 crystals, half of the frequencies were within 1.6% and nine in ten within 7%, soft ones worst, but no intensity was compared with a measurement; none of those tests was on a magnet."}, "notes": ["In our tests HSE06's electronic permittivity was 5% below the measured one in MnO, and 7 to 25% below PBEsol+U's in four oxides.", "By symmetry, the optical modes are 6A1g + B1g + 7Eg, seen in Raman spectra alone; 5A2u + 6Eu, seen in infrared spectra alone; and B2u, seen in neither.", "Only a few kinds of bond are examined in naming a mode's motion, so it may also stretch others.", "The magnetic order has less symmetry than the atoms, and the modes are averaged over its domains, so any splitting that it causes is left out.", "The lines are at their harmonic, transverse frequencies. Stability away from Γ wasn't calculated. Intensities are areas, averaged over directions and for a mole of the formula as it's written. A relative one has the largest as 100, and is null where symmetry forbids the line. Brackets give the direction of the field that is absorbed. Only the main shares of the kinetic energy are given.", "The remaining notes are on the crystal's structure and ground state.", "In our tests on oxides, the gap in r²SCAN with a U missed measured ones by 0.5 eV on average, and was about as often too wide as too narrow.", "r²SCAN+U+rVV10 can choose the wrong magnetic order, or give one to a crystal that really has none."], "caution": "Some of these results are doubtful; see the notes after them.", "structure": {"origin_choice": 2, "cell": {"a": 3.828, "c": 14.702}, "sites": [["Ca", "2c", 0.25, 0.25, 0.0873], ["Ca", "2c", 0.25, 0.25, 0.314], ["Fe", "2c", 0.25, 0.25, 0.8081], ["O", "2c", 0.25, 0.25, 0.9366], ["O", "4f", 0.75, 0.25, 0.2146], ["Br", "2c", 0.25, 0.25, 0.5926]], "relaxed_in": "r²SCAN+U+rVV10 (U = 2.5 eV on Fe)", "starting_structure": "a calculated one from the Materials Cloud three-dimensional crystals database, as copied in the data set Massive Atomic Diversity"}, "values": {"infrared_active_lines": 11, "strongest_line_cm-1": 315, "its_intensity_km_per_mol": 1383, "total_intensity_km_per_mol": 4883, "highest_polar_longitudinal_frequency_cm-1": 759, "lines": [{"frequency_cm-1": 38, "symmetry": "Eu (⊥ c)", "relative_intensity": 49, "raman_active": false, "kinetic_energy": "Ca 61%, O 36%"}, {"frequency_cm-1": 53, "symmetry": "Eg", "relative_intensity": null, "raman_active": true, "kinetic_energy": "Ca 37%, Br 36%, Fe 17%"}, {"frequency_cm-1": 76, "symmetry": "Eg", "relative_intensity": null, "raman_active": true, "kinetic_energy": "Ca 64%, Br 20%, O 16%"}, {"frequency_cm-1": 91, "symmetry": "Eu (⊥ c)", "relative_intensity": 0, "raman_active": false, "kinetic_energy": "Br 60%, O 24%"}, {"frequency_cm-1": 93, "symmetry": "A1g", "relative_intensity": null, "raman_active": true, "kinetic_energy": "Br 68%, Ca 17%"}, {"frequency_cm-1": 109, "symmetry": "A2u (∥ c)", "relative_intensity": 4, "raman_active": false, "kinetic_energy": "Br 66%, Ca 17%"}, {"frequency_cm-1": 119, "symmetry": "Eg", "relative_intensity": null, "raman_active": true, "kinetic_energy": "Br 41%, O 26%, Fe 22%"}, {"frequency_cm-1": 165, "symmetry": "Eu (⊥ c)", "relative_intensity": 7, "raman_active": false, "kinetic_energy": "Ca 57%, O 36%"}, {"frequency_cm-1": 168, "symmetry": "A1g", "relative_intensity": null, "raman_active": true, "kinetic_energy": "Fe 48%, Br 25%, O 20%"}, {"frequency_cm-1": 199, "symmetry": "Eg", "relative_intensity": null, "raman_active": true, "kinetic_energy": "Ca 61%, O 24%"}, {"frequency_cm-1": 229, "symmetry": "Eu (⊥ c)", "relative_intensity": 12, "raman_active": false, "kinetic_energy": "Ca 44%, Fe 30%, O 25%"}, {"frequency_cm-1": 232, "symmetry": "A1g", "relative_intensity": null, "raman_active": true, "kinetic_energy": "Ca 73%, Fe 17%"}, {"frequency_cm-1": 238, "symmetry": "B1g", "relative_intensity": null, "raman_active": true, "kinetic_energy": "O 100%"}, {"frequency_cm-1": 239, "symmetry": "B2u", "relative_intensity": null, "raman_active": false, "kinetic_energy": "O 100%"}, {"frequency_cm-1": 243, "symmetry": "A2u (∥ c)", "relative_intensity": 9, "raman_active": false, "kinetic_energy": "Ca 74%, Fe 20%"}, {"frequency_cm-1": 253, "symmetry": "Eg", "relative_intensity": null, "raman_active": true, "kinetic_energy": "O 63%, Ca 25%"}, {"frequency_cm-1": 265, "symmetry": "A2u (∥ c)", "relative_intensity": 4, "raman_active": false, "kinetic_energy": "Ca 65%, O 17%, Fe 16%"}, {"frequency_cm-1": 307, "symmetry": "A1g", "relative_intensity": null, "raman_active": true, "kinetic_energy": "Ca 92%"}, {"frequency_cm-1": 315, "symmetry": "Eu (⊥ c)", "relative_intensity": 100, "raman_active": false, "kinetic_energy": "O 69%, Fe 28%"}, {"frequency_cm-1": 316, "symmetry": "Eg", "relative_intensity": null, "raman_active": true, "kinetic_energy": "O 67%, Fe 29%"}, {"frequency_cm-1": 409, "symmetry": "A2u (∥ c)", "relative_intensity": 37, "raman_active": false, "kinetic_energy": "O 69%, Fe 24%"}, {"frequency_cm-1": 471, "symmetry": "A1g", "relative_intensity": null, "raman_active": true, "kinetic_energy": "O 79%"}, {"frequency_cm-1": 631, "symmetry": "Eu (⊥ c)", "relative_intensity": 92, "raman_active": false, "kinetic_energy": "O 92%", "motion": "stretches Fe–O"}, {"frequency_cm-1": 631, "symmetry": "Eg", "relative_intensity": null, "raman_active": true, "kinetic_energy": "O 92%", "motion": "stretches Fe–O"}, {"frequency_cm-1": 686, "symmetry": "A1g", "relative_intensity": null, "raman_active": true, "kinetic_energy": "O 88%", "motion": "stretches Fe–O"}, {"frequency_cm-1": 703, "symmetry": "A2u (∥ c)", "relative_intensity": 39, "raman_active": false, "kinetic_energy": "O 87%", "motion": "stretches Fe–O"}]}, "ground_state": {"method": "r²SCAN+U+rVV10", "program": "dft", "energy_above_hull_meV_per_atom": 0, "magnetic_order": "antiferromagnetic"}, "notes_on_the_results": {"notes": ["The second strongest line, at 631 cm⁻¹, is 92% as strong as the strongest, so a small error could make them change places.", "The Born charges, as means over directions and each element's atoms, are 2.40 for Ca, 3.48 for Fe, −2.35 for O and −1.23 for Br. A line's dipole needn't follow from the mean Born charges, since their principal values run from 2.66 to 3.89 for Fe and from −3.61 to −1.67 for O.", "The polar mode at 38 cm⁻¹ is so soft that a small error in the forces would move it far."]}, "run_times": {"this_property": ["r²SCAN+U+rVV10 finite-difference Γ-point phonons with their ground state (28 atoms, 32 k-points, spin-polarised): 3.4 min on 16 vCPUs (AMD EPYC).", "r²SCAN+U+rVV10 single point with Berry-phase polarisation, 19 runs (28 atoms, 72 k-points, spin-polarised): 19 to 52 s each on 16 vCPUs (AMD EPYC), summing to 11 min.", "HSE06 single point (28 atoms, 12 k-points, spin-polarised): 33 s on 16 vCPUs (AMD EPYC).", "HSE06 DFPT permittivity and Born charges with their ground state (28 atoms, 12 k-points, further k-points of its own for the field's response, spin-polarised): 6.4 min on 32 vCPUs (AMD EPYC).", "Together these used 7.5 vCPU-hours."]}}